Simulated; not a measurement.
{"formula": "NbPt3", "space_group": "P2_1/m", "property": "relaxed structure and formation energy", "method": {"name": "r²SCAN", "program": "our DFT code", "known_error": "On alloys and other crystals with few anions or none in our tests, it missed measured formation enthalpies by 0.05 eV per atom and volumes by 1.5% on average."}, "notes": ["A learned potential took the relaxation's first steps, and DFT finished it. No distortion of lower symmetry was looked for, except any that an order of spins or orbitals brings, so the crystal may be unstable against one.", "The values with spin–orbit coupling rest on a further run, with no atom moved. All the others leave it out. In our tests on six compounds, our DFT code and VASP differed by 0.01 eV per atom on average in the coupling's effect on the formation energy.", "The hull is built from a list of measured and predicted phases of these elements, in the same method. Most of those were relaxed by a learned potential and then loosely by DFT, which in a few left the potential's cell as it was.", "In our tests the cohesive energies of 22 transition metals missed by 0.4 eV per atom on average, and a compound carries its elements' errors in proportion.", "The states at the Fermi level are averaged over about 0.1 eV.", "A label such as Nb1 counts that element's sites, in the structure's order.", "The formation energy is relative to bcc Nb and fcc Pt.", "The relaxed crystal is itself among the listed phases, one from the Materials Project."], "values": {"formation_energy_eV_per_atom": -0.724, "energy_above_hull_meV_per_atom": 0, "cohesive_energy_eV_per_atom": 6.59, "band_gap_eV": 0.0, "states_at_fermi_level_per_eV_per_atom": 0.4, "unenhanced_sommerfeld_coefficient_mJ_per_K2_per_mol_of_atoms": 0.95, "density_g_per_cm3": 17.99, "volume_Å3_per_atom": 15.65, "magnetic_order": "none", "formation_energy_with_spin_orbit_eV_per_atom": -0.701, "band_gap_with_spin_orbit_eV": 0.0, "states_at_fermi_level_with_spin_orbit_per_eV_per_atom": 0.39, "dimensions_of_bonding": 3, "is_polar": false, "nearest_neighbours_Å": {"Nb–Pt": 2.73, "Pt–Pt": 2.77}, "neighbours": {"Nb1": "12 Pt at 2.74 to 2.86 Å [anticuboctahedron]", "Nb2": "12 Pt at 2.73 to 2.85 Å [cuboctahedron]", "Pt1": "4 Nb (2 at 2.78, 1 at 2.79 and 1 at 2.85 Å) and 8 Pt at 2.78 to 2.83 Å [cuboctahedron]", "Pt2": "4 Nb (1 at 2.73, 1 at 2.74 and 2 at 2.78 Å) and 8 Pt (2 at 2.77, 2 at 2.83 and 4 at 2.87 Å) [anticuboctahedron]", "Pt3": "8 Pt at 2.77 to 2.87 Å and 4 Nb at 2.80 to 2.86 Å [cuboctahedron]", "Pt4": "8 Pt at 2.77 to 2.87 Å and 4 Nb (2 at 2.80, 1 at 2.81 and 1 at 2.82 Å) [anticuboctahedron]"}, "shortest_distances_of_other_pairs_Å": {"Nb–Nb": 3.91}, "lowest_mixture_of_other_formulas": [{"formula": "NbPt5", "space_group": "Cmmm", "share_of_atoms": 0.5, "formation_energy_eV_per_atom": -0.523, "structure_is_from": "Alexandria"}, {"formula": "NbPt2", "space_group": "Immm", "share_of_atoms": 0.5, "formation_energy_eV_per_atom": -0.77, "structure_is_from": "the Materials Project"}], "energy_above_that_mixture_meV_per_atom": -77}, "measured": ["Measured: volume 15.35 Å³/atom (diffraction)."], "structure": {"cell": {"a": 4.897, "b": 5.568, "c": 9.343, "beta": 100.69}, "sites": [["Nb", "2e", 0.1199, 0.25, 0.3779], ["Nb", "2e", 0.287, 0.25, 0.8725], ["Pt", "2e", 0.7076, 0.25, 0.1282], ["Pt", "2e", 0.8919, 0.25, 0.6246], ["Pt", "4f", 0.2084, 0.0015, 0.1226], ["Pt", "4f", 0.381, 0.501, 0.626]], "relaxed_in": "r²SCAN", "before_relaxation": {"source": "a calculated one from the Materials Project", "space_group": "P2_1/m", "cell": {"a": 4.908, "b": 5.582, "c": 9.37, "beta": 100.65}, "sites": [["Nb", "2e", 0.1201, 0.25, 0.3779], ["Nb", "2e", 0.2867, 0.25, 0.8724], ["Pt", "2e", 0.7069, 0.25, 0.1278], ["Pt", "2e", 0.8907, 0.25, 0.6246], ["Pt", "4f", 0.2083, 0.0016, 0.1228], ["Pt", "4f", 0.3809, 0.5009, 0.6259]]}}, "notes_on_the_results": {"notes": ["Another structure of this formula, one from the Materials Project in space group Pmmn, is level with the crystal, and has nearly the same volume.", "No lower state came from starting with parallel or opposed spins."]}, "run_times": {"relaxation_and_ground_state": ["Our DFT code, r²SCAN single point, 2 runs (16 atoms): 38 s (140 k-points, light settings) and 46 s (36 k-points, spin-polarised) on 4 vCPUs (Intel Xeon).", "Our DFT code, r²SCAN single point, 10 runs: from 10 s (16 atoms, 168 k-points, light settings) to 2.0 min (16 atoms, 140 k-points, spin-polarised, light settings) on 16 vCPUs, summing to 10 min.", "Our DFT code, r²SCAN relaxation (16 atoms, 168 k-points, 6 steps): 60 s on 16 vCPUs (AMD EPYC).", "Our DFT code, r²SCAN single point with band energies (16 atoms, 192 k-points, bands at 261 k-points): 54 s on 16 vCPUs (AMD EPYC).", "Our DFT code, r²SCAN single point with density of states (16 atoms, 72 k-points, 576-point k-mesh for the density of states): 23 s on 16 vCPUs (AMD EPYC).", "Our DFT code, r²SCAN+SOC single point with density of states (16 atoms, 72 k-points, 576-point k-mesh for the density of states): 6.6 min on 16 vCPUs (AMD EPYC).", "Together these used 5.2 vCPU-hours."]}}